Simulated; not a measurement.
{"formula": "Sc3NiGe2", "space_group": "Pnma", "property": "Bader charges", "method": {"name": "r²SCAN, with Bader's analysis of the density", "program": "our DFT code", "known_error": "In our tests on over 100 crystals, our DFT code's and VASP's mean charges of an element differed by 0.01 e in the median, and by about 0.3 e at most, in perchlorates, where our DFT code's match a calculation with all the electrons."}, "notes": ["Sites are numbered by element in the order of the structure's list, and are given only where an element's atoms differ by 0.05 e or more.", "A Bader charge is not an oxidation state: in a salt it's usually smaller, and in an alloy it also counts how the atoms share the space.", "Our own script averages the atoms' charges, and gives any maximum of the density on a bond between two like atoms of a non-metal or metalloid to those atoms.", "Electrons between the atoms, as in an electride, count as an atom's unless the density has a maximum there."], "structure": {"cell": {"a": 10.706, "b": 3.975, "c": 10.469}, "sites": [["Sc", "4c", 0.0556, 0.25, 0.1261], ["Sc", "4c", 0.2228, 0.25, 0.8021], ["Sc", "4c", 0.3781, 0.25, 0.0588], ["Ni", "4c", 0.1297, 0.25, 0.3653], ["Ge", "4c", 0.31, 0.25, 0.5004], ["Ge", "4c", 0.4873, 0.25, 0.8122]], "relaxed_in": "r²SCAN", "starting_structure": "a calculated one from the Alexandria database"}, "values": {"mean_charges_e": {"Sc": 1.52, "Ni": -1.11, "Ge": -1.72}, "charges_of_unlike_sites_e": {"Ge1": -1.87, "Ge2": -1.57}, "mean_basin_volumes_Å3": {"Sc": 12.2, "Ni": 18.4, "Ge": 28.2}}, "ground_state": {"method": "r²SCAN", "program": "our DFT code", "energy_above_hull_meV_per_atom": 18, "magnetic_order": "none"}, "run_times": {"this_property": ["Our DFT code, r²SCAN single point with Bader charges (24 atoms, 216 k-points): 26 s on 16 vCPUs (AMD EPYC)."]}}